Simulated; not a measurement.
{"formula": "CsNa2Sb", "space_group": "Pmmn", "property": "orbital make-up of the electronic states", "method": {"name": "r²SCAN+rVV10, with Löwdin's projections of the states", "program": "our DFT code", "known_error": "In our tests on 61 crystals, our DFT code and VASP agreed within 0.05 eV on a centre and 1 point on a share nine times in ten, but another choice of orbitals often changes a share by 10 to 60% of itself, and typically moves a centre by 0.1 eV, or by 0.3 for an early metal's d and 0.7 for a metal's p."}, "notes": ["Our DFT code projects the states on free atoms' orbitals, made orthogonal by Löwdin's method, and our own script averages over energy, so counts and shares are approximate.", "A shell's centre is the mean energy of the middle 80% of its filled states, over all its element's atoms, and its marks are the means around their 10% and 90% points. Its count includes its share of the bonds, so a formally empty shell has one too.", "Energies are from the valence-band top, and states are counted down to −17 eV. A shell may have gaps between its marks, so its centre is a mean and needn't be a level. Weight in a distant band can pull a mark far out, and the centre too.", "The shares of the highest filled and the lowest empty state are means over any states that are degenerate with them. Those within 0.3 eV can differ, since a flatter band nearby can outweigh that state.", "The empty d shell of Cs isn't projected on, so the other atoms' shares take in part of that weight.", "These states are calculated without spin–orbit coupling, which would split Cs 5p and Sb 5p.", "The remaining notes are on the crystal's structure and ground state.", "Without spin–orbit coupling, a narrow gap in r²SCAN+rVV10 of a compound of Sb, Te, Hg or Tl can be too wide as well as too narrow."], "caution": "Some of these results are doubtful; see the notes after them.", "structure": {"origin_choice": 2, "cell": {"a": 5.37, "b": 7.629, "c": 7.425}, "sites": [["Cs", "2a", 0.25, 0.25, 0.0953], ["Na", "4e", 0.25, 0.0395, 0.6104], ["Sb", "2b", 0.25, 0.75, 0.3079]], "relaxed_in": "r²SCAN+rVV10", "starting_structure": "a calculated one, made by putting other elements into a structure from the Materials Project or the Crystallography Open Database and relaxing it with the learned potential PET-OMat"}, "values": {"filled_shells": {"Cs 5p": {"electrons_per_atom": 6.0, "centre_eV": -9.56, "lower_mark_eV": -9.7, "upper_mark_eV": -9.4}, "Sb 5s": {"electrons_per_atom": 1.8, "centre_eV": -7.54, "lower_mark_eV": -7.7, "upper_mark_eV": -7.2}, "Sb 5p": {"electrons_per_atom": 4.7, "centre_eV": -0.65, "lower_mark_eV": -1.5, "upper_mark_eV": -0.2}}, "shares_within_0.3_eV_of_the_valence_band_top_percent": {"Sb 5p": 93, "the rest": 7}, "shares_within_0.3_eV_of_the_conduction_band_bottom_percent": {"Sb 5s": 22, "Sb 5p": 10, "the rest": 68}, "shares_of_the_highest_filled_state_percent": {"Sb 5p": 97, "the rest": 3}, "shares_of_the_lowest_empty_state_percent": {"Sb 5s": 25, "the rest": 74}}, "ground_state": {"method": "r²SCAN+rVV10", "program": "our DFT code", "energy_above_hull_meV_per_atom": 5, "magnetic_order": "none"}, "notes_on_the_results": {"notes": ["The highest energy at which Cs 5p holds most of the states is −9.39 eV, and the next band begins 1.55 eV above that.", "The rest of the states lies in shells that aren't named, such as most elements' outer s, or in no orbital, as between the atoms. At the conduction-band bottom it is so large that the named shells are a poor description. Most metals' empty p shells aren't projected on, so their neighbours' counts and shares take in part of that weight.", "The remaining notes are on the crystal's structure and ground state.", "An estimate puts this formula's other structure higher. It rests on a stored DFT result in VASP's r²SCAN+rVV10, shifted by a fit to the scale of our DFT code's r²SCAN+rVV10. Only the shift depends on a structure that a learned potential relaxed."]}, "run_times": {"this_property": ["Our DFT code, r²SCAN+rVV10 single point with density of states (8 atoms, 96 k-points, 704-point k-mesh for the density of states): 39 s on 16 vCPUs (Intel Xeon)."]}}